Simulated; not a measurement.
{"formula": "InPuO4", "space_group": "Cmmm", "property": "orbital make-up of the electronic states", "method": {"name": "r²SCAN+U (U = 1 eV on Pu), with Löwdin's projections of the states", "program": "dft", "known_error": "We haven't tested it with a U on an f shell, and without a U another choice of orbitals often changes a share by 10 to 60% of itself, and typically moves a centre by 0.1 eV, or by 0.3 for an early metal's d and 0.7 for a metal's p."}, "notes": ["The DFT code projects the states on free atoms' orbitals, made orthogonal by Löwdin's method, and our own script averages over energy, so counts and shares are approximate.", "A shell's centre is the mean energy of the middle 80% of its filled states, over all its element's atoms, and its marks are the means around their 10% and 90% points. Its count includes its share of the bonds, so a formally empty shell has one too.", "What a shell has below the lowest energy that is counted, as in the 2s bands of N, O and F, is left out, so its count can be short.", "Energies are from the valence-band top, and states are counted down to −12 eV, or −17 for In 5s. A shell may have gaps between its marks, so its centre is a mean and needn't be a level. Weight in a distant band can pull a mark far out, and the centre too.", "The U lowers the filled states of the shell that it acts on and raises the empty ones, so these figures depend on its size.", "In reality the 5f states of Pu are much changed by spin–orbit coupling and by correlation, which are left out, so their figures are only a rough guide.", "The shares of the highest filled and the lowest empty state are means over any states that are degenerate with them. Those within 0.3 eV can differ, since a flatter band nearby can outweigh that state.", "The rest of the states lies in shells that aren't named, such as most elements' outer s, or in no orbital, as between the atoms. Most metals' empty p shells aren't projected on, so their neighbours' counts and shares take in part of that weight.", "The d shell of Pu is wide enough to take in part of the neighbours' states, so its weight in the filled states can be too high.", "These states are calculated without spin–orbit coupling, which would split In 5p.", "The remaining notes are on the crystal's structure and ground state.", "r²SCAN+U can choose the wrong magnetic order, or give one to a crystal that really has none."], "caution": "The crystal's structure or ground state is in some doubt; see the notes after the results.", "values": {"filled_shells": {"In 5s": {"electrons_per_atom": 0.5, "centre_eV": -5.43, "lower_mark_eV": -10.2, "upper_mark_eV": -3.4}, "In 5p": {"electrons_per_atom": 0.7, "centre_eV": -3.68, "lower_mark_eV": -4.7, "upper_mark_eV": -2.1}, "Pu 6d": {"electrons_per_atom": 1.5, "centre_eV": -3.45, "lower_mark_eV": -5.2, "upper_mark_eV": -1.9}, "Pu 5f": {"electrons_per_atom": 4.6, "centre_eV": -1.8, "lower_mark_eV": -3.4, "upper_mark_eV": -0.5}, "O 2p": {"electrons_per_atom": 4.7, "centre_eV": -2.56, "lower_mark_eV": -4.6, "upper_mark_eV": -1.0}}, "shares_within_0.3_eV_of_the_valence_band_top_percent": {"O 2p": 51, "Pu 5f": 43, "In 5p": 1, "Pu 6d": 1, "the rest": 3}, "shares_within_0.3_eV_of_the_conduction_band_bottom_percent": {"Pu 5f": 83, "O 2p": 11, "Pu 6d": 2, "In 5s": 1, "In 5p": 1, "the rest": 3}, "shares_of_the_highest_filled_state_percent": {"O 2p": 52, "Pu 5f": 43, "In 5p": 2, "the rest": 3}, "shares_of_the_lowest_empty_state_percent": {"Pu 5f": 87, "O 2p": 7, "In 5s": 2, "In 5p": 1, "the rest": 4}}, "structure": {"cell": {"a": 6.84, "b": 6.922, "c": 3.472}, "sites": [["In", "2a", 0, 0, 0], ["Pu", "2c", 0.5, 0, 0.5], ["O", "4h", 0.1975, 0, 0.5], ["O", "4i", 0, 0.309, 0]], "relaxed_in": "r²SCAN+U (U = 1 eV on Pu)", "starting_structure": "a calculated one from the Alexandria database"}, "ground_state": {"method": "r²SCAN+U", "program": "dft", "energy_above_hull_meV_per_atom": 93, "magnetic_order": "antiferromagnetic"}, "notes_on_the_results": {"notes": ["The remaining notes are on the crystal's structure and ground state.", "The ground state's moments on plutonium are the spins alone, without the orbital moments that spin–orbit coupling brings. The real moments on plutonium, and their order, may be quite different, or they may vanish.", "An order of the f orbitals strains the crystal by up to 0.7% and shifts atoms by up to 0.02 Å, which is averaged out in the structure that is given.", "The electrons with a U may settle in several states, and this is the lowest that a search found in this cell."]}, "run_times": {"this_property": ["r²SCAN+U single point with density of states (12 atoms, 105 k-points, 1,152-point k-mesh for the density of states, spin-polarised): 54 s on 16 vCPUs (Intel Xeon)."]}}